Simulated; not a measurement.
{"material": "amorphous Sb₂₀Se₆₇Te₁₃", "family": "infrared chalcogenide glasses", "design": {"base": "Se", "second": "Te", "second_percent": 13, "third": "Sb", "third_percent": 20, "fourth": null, "fourth_percent": 0}, "nominal_atomic_percent": {"Sb": 20.0, "Se": 67.0, "Te": 13.0}, "method": "A learned potential (a NEP) made 4 melts of about 100 atoms at 1400 K. The DFT code then cooled them on r²SCAN+rVV10's own forces, from 1200 to 300 K at 14 K/ps under 0.3 GPa, at Γ, with large-core PAW datasets, a cutoff of 300 eV, a smearing of 0.15 eV, steps of 10 fs and a loose convergence of the electrons. It then relaxed the atoms and the volume at 0 K, with its usual datasets. The load was chosen to bring six trial glasses near their measured densities when a learned potential cooled them. So fast a quench leaves more disorder than a real glass has, and the composition may really crystallise or unmix. The DFT code calculated the cells in r²SCAN+rVV10 at Γ, without spin. A cell counts as relaxed if no force is over 0.15 eV/Å. A learned potential proposes how the ions follow a strain or a field, and directions in which it slides are pinned. That can leave one cell's modulus a fifth too high. The moduli are Voigt's averages, an upper bound. Neighbours are counted within 0.4 Å of the sum of their covalent radii but not across four-membered rings, and their means are over the atoms. The mean bond length averages each kind of bond's median. The formation energy is from the elements' crystals, in the same build and at the same cutoff but on their own k-meshes, with no correction. The electrons' responses are plain r²SCAN's. ε∞ and the Born charges are by perturbation theory, on a shifted 2×2×2 mesh. The spectrum is the DFT code's, of independent electrons on a 2×2×2 mesh, with the empty bands raised by HSE06's shift. Tauc's line is fitted where α is 100,000 to 400,000 per cm. The index is at 1550 nm, from that spectrum alone. The index leaves out the defects' absorption, below the Tauc gap or under 0.25 eV in r²SCAN. From that cut up to the foot of the range of Tauc's fit, or to 0.2 eV above the cut if that is higher, ε₂ is capped by a curve of Tauc's form, (1 − cut/E)², which is scaled to meet the spectrum there, so that ε₂ falls to zero with no step. That shape is a choice. The index's standard error holds the cut and the cap still. A nearly gapless cell's index can be a fifth from the others'. In plain r²SCAN the mean gap of the cells is 0.90 eV at Γ, but 0.83 eV on the spectrum's mesh, so a gap at Γ can overstate a cell's band gap.", "check_against_measurements": "None of these values has been checked against measurements.", "density_g_per_cm3": {"mean": 4.933, "standard_error": 0.056, "cells": 4}, "youngs_modulus_gpa": null, "refractive_index": {"mean": 3.21, "standard_error": 0.049, "cells": 4}, "static_dielectric_constant": {"mean": 19.059, "standard_error": 1.021, "cells": 4}, "tauc_gap_ev": {"mean": 1.19, "standard_error": 0.031, "cells": 4}, "mean_coordination": {"mean": 2.295, "standard_error": 0.026, "cells": 4}, "mean_bond_length_angstrom": {"mean": 2.572, "standard_error": 0.004, "cells": 4}, "formation_energy_ev_per_atom": {"mean": -0.039, "standard_error": 0.004, "cells": 4}, "reuss_lower_bound_on_youngs_modulus_gpa": null, "neighbours": {"Sb": {"Se": {"number": 2.962, "median_distance_angstrom": 2.629}, "Te": {"number": 0.138, "median_distance_angstrom": 2.856}}, "Se": {"Sb": {"number": 0.884, "median_distance_angstrom": 2.629}, "Se": {"number": 0.799, "median_distance_angstrom": 2.369}, "Te": {"number": 0.351, "median_distance_angstrom": 2.584}}, "Te": {"Sb": {"number": 0.212, "median_distance_angstrom": 2.856}, "Se": {"number": 1.808, "median_distance_angstrom": 2.584}, "Te": {"number": 0.385, "median_distance_angstrom": 2.969}}}, "spectrum": {"note": "Near and below the gap it includes the defect states that so fast a quench leaves. There one cell's transition can dominate, and so coarse a mesh can exaggerate it.", "photon_energy_ev": [0.2, 0.7, 1.2, 1.7, 2.2, 2.7, 3.2, 3.7, 4.2], "epsilon_2": [0.0, 0.0, 0.112, 2.991, 7.829, 10.597, 11.747, 11.977, 11.0]}, "each_cells_hse06_gap_between_levels_at_gamma_ev": [1.351, 0.986, 1.301, 1.443], "hse06_shift_of_the_spectrum_ev": 0.421, "each_cells_refractive_index": [3.229, 3.271, 3.064, 3.274], "notes_on_the_results": {"why_null": "Values of youngs_modulus_gpa and reuss_lower_bound_on_youngs_modulus_gpa that aren't known to be sound are left out.", "remarks": ["HSE06's highest filled and lowest empty levels at Γ may be a defect's.", "HSE06's shift is how much further apart it puts the six levels on each side of the gap, on average, than r²SCAN does.", "Tauc's line is fitted to the cells' mean r²SCAN spectrum of independent electrons, raised by HSE06's shift, where α is 100,000 to 400,000 cm⁻¹.", "The cells that have a spectrum have a mean density of 4.933 g/cm³.", "The index depends on the place and the shape of its cut. With a linear ramp from 0.2 eV below the cut to 0.2 eV above it, in place of the cap, it would be 3.216."]}, "run_times": ["melt and quench on a learned NEP in LAMMPS, and an anneal on PET-MAD-S 1.6, of which only 4 hot melts are used here, 6 runs (100 atoms): 1,328 to 1,638 s each on 4 vCPUs (AMD EPYC).", "r²SCAN+rVV10 dynamics in the DFT code, for one of a quench's four stages, 16 runs (100 atoms): 180 to 339 s each on one H100.", "r²SCAN+rVV10 relaxation, 4 runs (100 atoms): 163 to 413 s each on 8 vCPUs (AMD EPYC, Intel Xeon).", "r²SCAN optical spectrum and HSE06 levels in the DFT code, 4 runs (100 atoms): 168 to 521 s each on 16 vCPUs (AMD EPYC, Intel Xeon).", "r²SCAN+rVV10 elastic constants in the DFT code, with the ions' moves proposed by the learned potential PET-MAD-S 1.6, 4 runs (100 atoms): 179 to 262 s each on 16 vCPUs (AMD EPYC).", "r²SCAN response to a field in the DFT code, 4 runs (100 atoms): 22 to 30 s each on one H100.", "r²SCAN+rVV10 force constants in the DFT code, along moves proposed by the learned potential PET-MAD-S 1.6, 4 runs (100 atoms): 153 to 281 s each on 16 vCPUs (AMD EPYC, Intel Xeon)."]}